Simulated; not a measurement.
{"formula": "CoNi12Sb3", "space_group": "P4/mmm", "property": "Bader charges", "method": {"name": "r²SCAN, with Bader's analysis of the density", "program": "our DFT code", "known_error": "In our tests on over 100 crystals, our DFT code's and VASP's mean charges of an element differed by 0.01 e in the median, and by about 0.3 e at most, in perchlorates, where our DFT code's match a calculation with all the electrons."}, "notes": ["Sites are numbered by element in the order of the structure's list, and are given only where an element's atoms differ by 0.05 e or more.", "A Bader charge is not an oxidation state: in a salt it's usually smaller, and in an alloy it also counts how the atoms share the space.", "Our own script averages the atoms' charges, and gives any maximum of the density on a bond between two like atoms of a non-metal or metalloid to those atoms.", "Electrons between the atoms, as in an electride, count as an atom's unless the density has a maximum there.", "The values leave out spin–orbit coupling.", "The remaining notes are on the crystal's structure and ground state.", "r²SCAN puts the magnetic metals Cr, Fe and Co too low in energy beside many of their compounds, so one that has been made can seem unstable, most of all where that element is among its competing phases.", "r²SCAN can give a metal moments that are too large, or that the real one lacks, and can choose the wrong order."], "caution": "The crystal's structure or ground state is in some doubt; see the notes after the results.", "values": {"mean_charges_e": {"Co": 0.26, "Ni": -0.1, "Sb": 0.32}, "charges_of_unlike_sites_e": {"Ni1": -0.05, "Ni2": -0.11, "Ni3": -0.12, "Ni4": -0.1, "Ni5": -0.1}, "mean_basin_volumes_Å3": {"Co": 10.6, "Ni": 11.2, "Sb": 16.1}}, "structure": {"cell": {"a": 3.668, "c": 14.397}, "sites": [["Co", "1a", 0, 0, 0], ["Ni", "1c", 0.5, 0.5, 0], ["Ni", "1d", 0.5, 0.5, 0.5], ["Ni", "2h", 0.5, 0.5, 0.2463], ["Ni", "4i", 0, 0.5, 0.1136], ["Ni", "4i", 0, 0.5, 0.3717], ["Sb", "1b", 0, 0, 0.5], ["Sb", "2g", 0, 0, 0.2399]], "relaxed_in": "r²SCAN", "starting_structure": "a calculated one from the Alexandria database"}, "ground_state": {"method": "r²SCAN", "program": "our DFT code", "energy_above_hull_meV_per_atom": 48, "magnetic_order": "ferromagnetic", "kind_of_order_is_decided_in_this_method": false}, "notes_on_the_results": {"notes": ["The remaining notes are on the crystal's structure and ground state.", "The magnetic order is undecided, since the lowest states are too close to rank with confidence."]}, "run_times": {"this_property": ["Our DFT code, r²SCAN single point with Bader charges (16 atoms, 1,296 k-points, spin-polarised): 1.8 min on 16 vCPUs (Intel Xeon)."]}}